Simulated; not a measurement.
{"subject": "Diffusion of one O adatom on monolayer 1T-ZrS₂", "series": ["Adatoms on monolayer 1T-ZrS₂, in which the adatom changes", "O adatoms on free-standing monolayers, in which the monolayer changes"], "substrate": "The cell has Zr₁₆S₃₂ and one adatom, in 14.71 × 14.71 Å at 60°, and is 18.4 Å high. The sheet is free-standing, with no atom held, and its unstrained r²SCAN+rVV10 lattice constant is 3.678 Å. The clean slab was relaxed in each semilocal method, also from one random shake, which found nothing lower by over 0.02 eV.", "method": {"r²SCAN+rVV10": "Plane-wave PAW in the DFT code, with a cutoff of 570 eV (the middle of a smooth one), 2 × 2 k-points centred on Γ, Gaussian smearing of 0.01 eV extrapolated to zero, and a dipole correction. Spin is collinear, with a free moment. Each site and saddle is converged to 0.03 eV/Å on DFT's own forces, and each saddle's DFT curvature along its path is negative or nearly zero, unless a doubt says otherwise. Forces had an SCF tolerance of 1e-6 eV an atom, which is looser than the default. Each energy had the default, and the program's search for lower electronic states.", "rev-vdW-DF2": "Converged in the same way at its own lattice constant (-0.4%), with a cutoff of 510 eV. Its points began at r²SCAN+rVV10's, and it had no search of its own for other sites or paths.", "PBEsol": "Converged in the same way at its own lattice constant (-1.2%), with a cutoff of 510 eV. Its points began at r²SCAN+rVV10's, and it had no search of its own for other sites or paths.", "HSE06+D3(BJ)": "Single points on r²SCAN+rVV10's structures, at 510 eV, with the search for lower electronic states. D3 has its published weights, under which its coefficients can jump along a path, so the barriers are HSE06's without it. Only each route's highest saddle was repeated.", "search": "The learned potential PET-MAD-S v1.6.0, corrected to this case's 16 r²SCAN+rVV10 points, proposed the structures. From 8 unlike places it found 3 sites and traced 2 paths between sites. Exchange with the surface's atoms isn't covered. Every energy here is DFT's, but which sites a saddle joins, and the stability of each point in other directions, rest on that corrected potential.", "left_out": "The energies have no zero-point or thermal part, and no spin–orbit coupling. The cell is neutral, and the surface has no defects but those named."}, "known_errors": ["Against 87 measured barriers on flat faces, mostly of metals, r²SCAN+rVV10's median error is 26% (0.08 eV), more often too high than too low, which misses our mark of 20%. Between cases that share an adatom or a substrate and differ by over 0.1 eV, it has the right order in 169 of 186 pairs, with a mean error of 47% of the mean difference. The measurements have errors too, and those of different laboratories sometimes differ severalfold. Only 9 of them aren't on metals (Ge(001), Si(001), TiO2(110), graphene), and there the median error is 31% (0.09 eV), or 26% in PBEsol.", "Against 26 measured adsorption energies of metal atoms, nearly all on metals, r²SCAN+rVV10's median error is 26% (0.53 eV; always guessing the measured median gives 15%), and it binds too strongly in 21. That misses our mark of 10%.", "A harder search from other starts, begun on another potential, was made for 10 random cases of this sort. It changed 1 of 8 barriers by over 0.03 eV (+0.03 eV), and 1 more had a value in only one of the searches. Rearranged structures are only met by chance, and it met one over 0.1 eV below the usual search's lowest in none of those cases. In one its lowest site was 0.4 eV (15%) higher.", "In 5 random cases on sheets, a wider cell changed barriers by a mean of 0.01 eV (2% of their mean size) and at most 0.02 eV, and adsorption energies by a mean of 0.03 eV (1% of their mean size) and at most 0.08 eV. In 1 case the larger cell gave no barrier."], "meanings": "An adsorption energy is from the clean slab and the free atom, and is negative where the atom binds. A barrier for hopping is the highest saddle on the lowest route that was found from the adatom's lowest site to a copy of it, less that site's energy. A structure counts as rearranged, and not as a site, if an atom of the slab has left its place, or if the adatom lies over 2 Å below where it would touch the slab from above (by covalent radii).", "doubts": ["Some of these results are doubtful; see the notes after them."], "energies_eV": {"adsorption energy": {"r²SCAN+rVV10": -3.375, "rev-vdW-DF2": -3.737, "PBEsol": -4.086, "HSE06+D3(BJ)": -3.216}, "adsorption energy in the rearranged structure": {"r²SCAN+rVV10": -3.966}}, "not_found": ["The barrier for hopping in the easiest direction isn't given in r²SCAN+rVV10, rev-vdW-DF2, PBEsol and HSE06, as r²SCAN+rVV10's lowest route runs below the site from which it starts, by 0.36 eV on the corrected potential, so the atom may be trapped on the way. That route's top lies 1.00, 0.84, 0.85 and 1.24 eV above the site."], "agreement_between_methods": ["The adsorption energy spans 0.870 eV among these 4 methods, or 24% of their mean size.", "They agree on the sign of each energy that more than one of them gives."], "sites_and_saddles_in_r²SCAN+rVV10": {"lowest site": {"place": "a bond's middle", "nearest_neighbours_A": "1 S at 1.64, 1 Zr at 2.01", "height_over_the_clean_slab's_outermost_atom_A": 0.73, "most_displaced_atom_of_the_slab": "S, by 0.45 Å", "adatom's_Bader_charge_e": -1.1, "adatom's_Hirshfeld_moment_muB": 0.0, "highest_filled_and_lowest_empty_level_at_the_sampled_k_points_from_the_vacuum_eV": {"r²SCAN+rVV10": [-6.8, -5.29], "HSE06+D3(BJ)": [-7.14, -5.11]}, "atoms_around_the_adatom_A": "O 0.00 0.00 0.00; S 1.34 0.79 -0.54; Zr -0.82 -0.46 -1.78; S -0.90 -2.78 -0.64; S -2.86 0.63 -0.64; Zr 2.90 -0.54 -2.27; Zr 0.97 2.80 -2.27; S 0.89 -1.49 -3.46; S -0.86 1.53 -3.46; S 2.84 -2.58 -0.73; S -0.83 3.77 -0.73"}, "saddle of the hop, whose barrier isn't given": {"energy_over_the_lowest_site_eV": 1.0, "place": "1.0 Å from the site above a chalcogen of the lower plane", "nearest_neighbours_A": "1 Zr at 1.96", "height_over_the_clean_slab's_outermost_atom_A": 0.41, "most_displaced_atom_of_the_slab": "S, by 0.27 Å", "adatom's_Bader_charge_e": -0.76, "adatom's_Hirshfeld_moment_muB": 0.0, "highest_filled_and_lowest_empty_level_at_the_sampled_k_points_from_the_vacuum_eV": {"r²SCAN+rVV10": [-6.84, -5.46], "HSE06+D3(BJ)": [-7.15, -5.24]}, "adatom's_rough_share_of_the_motion_along_the_path": 0.7, "atoms_around_the_adatom_A": "O 0.00 0.00 0.00; Zr -0.93 0.54 -1.64; S 1.07 1.76 -0.28; S -0.99 -1.81 -0.28; S 2.75 -1.59 -0.42; S -2.86 1.65 -0.36; S 0.85 -0.49 -3.21; Zr 2.77 0.53 -1.86; Zr 0.92 -2.66 -1.86"}, "rearranged structure": {"energy_over_the_lowest_site_eV": -0.592, "place": "beneath the surface", "nearest_neighbours_A": "1 S at 1.70, 1 Zr at 2.21, 2 Zr at 2.26", "height_over_the_clean_slab's_outermost_atom_A": -0.74, "most_displaced_atom_of_the_slab": "S, by 0.90 Å, with its neighbours 1 O at 1.70, 2 Zr at 2.61 Å", "adatom's_Bader_charge_e": -1.23, "adatom's_Hirshfeld_moment_muB": 0.0, "highest_filled_and_lowest_empty_level_at_the_sampled_k_points_from_the_vacuum_eV": {"r²SCAN+rVV10": [-6.72, -5.12]}, "atoms_around_the_adatom_A": "O 0.00 0.00 0.00; S -0.81 0.47 1.43; Zr 1.65 -0.96 -1.12; Zr -0.31 2.19 -0.46; Zr -2.05 -0.83 -0.46; S 1.51 1.33 -2.23; S -0.40 -1.98 -2.23; S -2.12 1.22 -1.99; S 3.31 0.09 0.56; S 1.58 -2.91 0.56; S 1.60 3.30 0.80; S -2.05 -3.04 0.80; Zr 3.38 2.27 -0.79; Zr -0.27 -4.06 -0.79; S -2.21 3.44 0.81; S -4.09 0.19 0.81"}}, "clean_surface": {"band_edges_on_a_Γ_centred_3x3_mesh_from_the_vacuum_eV": {"r²SCAN+rVV10": [-6.8, -5.26], "HSE06+D3(BJ)": [-7.11, -5.08]}, "the_same_at_the_k_points_of_the_adatom's_runs,_which_can_miss_the_edges": {"r²SCAN+rVV10": [-6.8, -5.27], "HSE06+D3(BJ)": [-7.11, -5.08]}}, "free_atom": {"moment_muB": {"r²SCAN+rVV10": 2.0, "rev-vdW-DF2": 2.0, "PBEsol": 2.0, "HSE06+D3(BJ)": 2.0}}, "notes_on_the_results": {"doubts": ["The search met a structure in which the atom has gone beneath the surface, or displaced or reacted with its atoms, and which is 0.59 eV lower in r²SCAN+rVV10. So any barriers are those of a metastable adatom, and the barrier to that structure, which wasn't calculated, may be lower."]}, "run_times": ["r²SCAN+rVV10 scan of a sheet's lattice constant in the DFT code (3 atoms): 15 s on 8 vCPUs (AMD EPYC).", "r²SCAN+rVV10 relaxation of a clean slab (48 atoms): 91 s on 16 vCPUs (AMD EPYC).", "search for sites and paths on the learned potential PET-MAD-S v1.6.0 (49 atoms): 203 s on 8 vCPUs (AMD EPYC).", "r²SCAN+rVV10 single points that steer the search in the DFT code, 5 runs (49 atoms): 12 to 24 s each on one H100.", "search for sites and paths on the learned potential PET-MAD-S v1.6.0, corrected to the DFT points so far, 2 runs (49 atoms): 82 to 133 s each on 8 vCPUs (Intel Xeon).", "r²SCAN+rVV10 points that settle a minimum, and its search for lower states, in the DFT code, 2 runs (49 atoms): 25 to 28 s each on one H100.", "r²SCAN+rVV10 points that settle a saddle, and its search for lower states, in the DFT code (49 atoms): 48 s on one H100.", "r²SCAN+rVV10 single point of a clean slab, with the search for lower states, in the DFT code (48 atoms): 13 s on one H100.", "r²SCAN+rVV10 states of a free atom in the DFT code (1 atoms): 51 s on 8 vCPUs (AMD EPYC).", "r²SCAN+rVV10 single point of a clean slab, for its band edges, in the DFT code (48 atoms): 8 s on one H200.", "r²SCAN+rVV10 single points for the adatom's vibrations in the DFT code, 2 runs (49 atoms): 16 to 22 s each on one H100.", "rev-vdW-DF2 scan of a sheet's lattice constant in the DFT code (3 atoms): 20 s on 8 vCPUs (AMD EPYC).", "rev-vdW-DF2 relaxation of a clean slab, 2 runs (48 atoms): 13 to 60 s each on 16 vCPUs (AMD EPYC).", "rev-vdW-DF2 single point of a clean slab, with the search for lower states, in the DFT code (48 atoms): 13 s on one H100.", "rev-vdW-DF2 states of a free atom in the DFT code (1 atoms): 38 s on 8 vCPUs (AMD EPYC).", "rev-vdW-DF2 points that settle a minimum, and its search for lower states, in the DFT code (49 atoms): 45 s on one H100.", "rev-vdW-DF2 points that settle a saddle, and its search for lower states, in the DFT code (49 atoms): 39 s on one H100.", "PBEsol scan of a sheet's lattice constant in the DFT code (3 atoms): 11 s on 8 vCPUs (AMD EPYC).", "PBEsol relaxation of a clean slab, 2 runs (48 atoms): 12 to 39 s each on 16 vCPUs (AMD EPYC).", "PBEsol single point of a clean slab, with the search for lower states, in the DFT code (48 atoms): 10 s on one H100.", "PBEsol states of a free atom in the DFT code (1 atoms): 16 s on 8 vCPUs (AMD EPYC).", "PBEsol points that settle a minimum, and its search for lower states, in the DFT code (49 atoms): 30 s on one H100.", "PBEsol points that settle a saddle, and its search for lower states, in the DFT code (49 atoms): 27 s on one H100.", "HSE06+D3(BJ) single point of a clean slab, with the search for lower states, in the DFT code (48 atoms): 34 s on one H100.", "HSE06+D3(BJ) states of a free atom in the DFT code (1 atoms): 41 s on 8 vCPUs (AMD EPYC).", "HSE06+D3(BJ) single point of a clean slab, for its band edges, in the DFT code (48 atoms): 14 s on one H200.", "HSE06+D3(BJ) single points, with the search for lower states, in the DFT code (49 atoms): 54 s on one H100."]}